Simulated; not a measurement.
{"title": "Later ligand exchange, on amorphous SiO₂ with 4.1 OH per nm²: first InCl₃ monomer binds at O–H and loses Cl as HCl; and in this step the grafted group loses Cl as HCl to another O–H", "sort": "later ligand exchange", "process": "Steps of this sort occur in a precursor's half-cycle of atomic layer deposition. These molecules and this surface are one of many combinations that were calculated for comparison, and need not be a working process.", "equation": "O–H* + O–InCl₂* → (O)₂InCl* + HCl", "notation": "A star marks what is bound to the surface. The atoms before a grafted atom count the surface's hydrogens that its ligands have taken, and it may be bonded to more.", "surface": "amorphous SiO₂ with 4.1 OH per nm², carrying the product of O–H* + InCl₃ → O–InCl₂* + HCl. Its In atom is bonded to one O and one OH of the face's own", "molecules": ["InCl₃, indium trichloride", "HCl, hydrogen chloride"], "series": [{"series": "on several surfaces: first InCl₃ monomer binds at X–H and loses Cl as HCl; and in this step the grafted group loses Cl as HCl to another X–H", "what_changes": "the surface", "here": "amorphous SiO₂ with 4.1 OH per nm²"}, {"series": "on amorphous SiO₂ with 4.1 OH per nm²: first MCl₃ binds at O–H and loses Cl as HCl; and in this step the grafted group loses Cl as HCl to another O–H", "what_changes": "the central atom M", "here": "In"}, {"series": "on amorphous SiO₂ with 4.1 OH per nm²: first InL₃ binds at O–H and loses L as HL; and in this step the grafted group loses L as HL to another O–H", "what_changes": "the ligand L", "here": "Cl"}], "method": {"slab": "The slab was cut from a glass that the learned potential PET-MAD-S 1.6 quenched from the melt, and that r²SCAN+rVV10 relaxed to zero stress. Its lower part is held, and the cut bonds there are capped with H or OH. That potential chose which silanols to condense, and annealed the top, and r²SCAN+rVV10 then chose among several forms. This is one patch of 1.5 nm² of one glass, whose sites differ from each other and from other patches'. It has strained small rings, and hollows about 5 Å deep. The first exchange was kept to silanols with another Si's within 3.2 Å, so that a second is in reach. For this record DFT relaxed all but the 34 held atoms of the slab's 103 (InSi₂₉H₁₁O₆₀Cl₂), in a periodic cell of 12.05 by 12.04 Å at 91° (1.45 nm²) that is 25 Å high. Any DFT that went into making the slab beforehand, as for its lattice constants, was done in our DFT code, another plane-wave PAW code.", "dft": "Plane-wave PAW DFT in VASP 6.6.1, with a cutoff of 500 eV, the Γ point alone, Gaussian smearing of 0.01 eV and a dipole correction. Each gas is one molecule in a box, at the same cutoff. The PAW datasets are VASP's Cl_h, H_GW, In_d, O_GW_new and Si, whose projectors are applied in real space on slabs. Structures were converged on r²SCAN+rVV10's own forces, to 0.03 eV/Å unless a doubt says otherwise, by our optimiser, in which a learned potential only chooses the next point. Each energy is then a single point from a fresh start, with its total moment held at a whole number. Where a closed shell on a slab had orbitals that polarise easily, or a narrow gap, a start with opposed moments was tried too, and a triplet if that won, if the gap was narrow or, in r²SCAN+rVV10, if one atom had filled and empty levels close together. A molecule with a small gap was tried at other total moments. Other methods began from r²SCAN+rVV10's moments, and on a slab kept an open shell's total. The lowest state is given, and that search can miss a lower one. The values in HSE06-D3(BJ), rev-vdW-DF2 and RPBE are such single points on r²SCAN+rVV10's structures, and not those methods' own minima or saddles. RPBE has no dispersion term, so can put a state that dispersion binds, as it does a large adsorbed molecule, far too high. Short launches in RPBE start each run, seed its spins, and print the charges of r²SCAN+rVV10's orbitals, which they then hold still. Their energies and forces, of which VASP can warn, aren't used.", "search": "Paths were searched with the potential PET-MAD (PET-MAD-S 1.6, learned from r²SCAN without spin), with D3(BJ) added. From 12 choices of reacting atoms it relaxed 210 poses with the bonds half made, tried to climb from 32 of them to saddles, and drove the bonds from 20 other starts, and found 27 paths, repeats included. The choices were of these sorts: at an OH bonded to one In and one Si, with that group's own hydrogen; at an OH bonded to one Si, with that group's own hydrogen; at an OH bonded to one In and one Si, with the proton of a neighbour, an OH bonded to one Si. A second learned potential made 154 further searches for saddles. 8 of the lowest paths were then tried in DFT. The record gives one that runs downhill from the gas if there is one, and otherwise the lowest, preferring those without side reactions. Each saddle has a negative curvature in DFT, and was followed down on both sides. A lower path, or another reaction altogether, may exist.", "zero_point_terms": "They are harmonic, from the vibrations of 9 atoms at and around the reacting bonds, with all the others held. Each is for r²SCAN+rVV10's own states, and needn't suit a method whose value is between others. DFT's are from central differences of 0.03 Å, which soften the turning of an X–H, so that a free H₂'s or HF's reads up to about 200i cm⁻¹. "}, "known_errors": ["This sort of step missed our check against measurements. Against 4 measured apparent activation energies, of silanes with silica's OH and of water with Al–CH₃, with zero-point terms added, r²SCAN+rVV10 was off by 0.27 eV on average (31% of their mean size), and too low in 2. On the same structures the error was 0.26 eV (30%) in HSE06-D3(BJ), 0.28 eV (33%) in rev-vdW-DF2, 0.48 eV (56%) in RPBE. Of 5 differences over 0.3 eV between those cases, r²SCAN+rVV10 had the right sign in 3, and was off by 0.45 eV (55%) on average. One reference was measured in supercritical CO₂, and one is our slope through two measured rates. No barrier of a metal precursor, or on a nitride, was checked. As a rough test of energies, one molecule's ligand exchanges in r²SCAN+rVV10 released this share of a whole cycle's measured heat, which includes the film's condensation: 72% for Al₂O₃. These checks, and any counts of repeated searches, are from calculations in our DFT code, another code. On our DFT code's structures for 81 cases, VASP's barriers and energies differed from that code's by a mean 0.016 eV in r²SCAN+rVV10 (1.4% of their mean size), by 0.009 eV or less in HSE06-D3(BJ) and RPBE (under 1%), and by 0.031 eV in rev-vdW-DF2 (3%). In the 38 quickest of 64 cases that were repeated whole, r²SCAN+rVV10's values differed by a median 0.013 eV (1%). But three of those searches ended with another path or site, and had values up to fourfold, or 1.5 eV, apart.", "In 97 random steps of this kind, searched with one potential, a second search with twice the tries found a path more than 0.1 eV lower, or one with no barrier, in 16, where barriers averaged 0.9 eV. Three slower ones hadn't ended, and neither search can find a mechanism that wasn't among its routes.", "In our DFT code, a finer k-mesh moved barriers and reaction energies by under 0.01 eV on average (under 1%), and by 0.17 eV at most.", "Energies are electronic ones, extrapolated to no smearing, with no zero-point, thermal or entropy terms and no spin–orbit coupling. They hold for this slab and coverage, and the slab's size wasn't varied for this case."], "doubts": ["Some of these results are doubtful; see the notes after them."], "reacting_bonds": {"site_and_mechanism": "at an OH bonded to one Si, with that group's own hydrogen", "bonds_to_form": ["H99–Cl102", "In101–O98"], "bonds_to_break": ["O98–H99"], "bonds_free_to_break_or_stay": ["In101–Cl102"]}, "outcome": "One saddle was found on the path. The path's largest rise is from the surface before the step to the products apart.", "values": [{"quantity": "barrier", "definition": "The energy of the saddle less that of the surface before the step.", "eV": {"r²SCAN+rVV10": 1.43, "HSE06-D3(BJ)": 1.53, "rev-vdW-DF2": 1.39, "RPBE": 1.51}, "agreement": "The slab's 3 methods with dispersion span 0.14 eV, or 10% of r²SCAN+rVV10's value.", "zero_point_term_to_add_eV": {"r²SCAN+rVV10": -0.11}}, {"quantity": "reverse barrier", "definition": "The energy of the saddle less that of the path's end.", "eV": {"r²SCAN+rVV10": 0.09, "HSE06-D3(BJ)": 0.09, "rev-vdW-DF2": 0.09, "RPBE": 0.08}, "agreement": "The slab's 3 methods with dispersion span 0.00 eV.", "zero_point_term_to_add_eV": {"r²SCAN+rVV10": -0.01}}, {"quantity": "largest rise", "definition": "Each method's own largest rise from one state to a later one, between the reactants and the products, among the states that it calculated. In r²SCAN+rVV10 it's from the surface before the step to the products apart.", "eV": {"r²SCAN+rVV10": 1.61, "HSE06-D3(BJ)": 1.7, "rev-vdW-DF2": 1.57, "RPBE": 1.51}, "agreement": "The slab's 3 methods with dispersion span 0.13 eV, or 8% of r²SCAN+rVV10's value.", "zero_point_term_to_add_eV": {"r²SCAN+rVV10": -0.15}}, {"quantity": "reaction energy", "definition": "The energy of the products apart less that of the surface before the step. It's negative where the step releases energy. The surface after was relaxed from this path's end, and may not be in its lowest form.", "eV": {"r²SCAN+rVV10": 1.61, "HSE06-D3(BJ)": 1.7, "rev-vdW-DF2": 1.57, "RPBE": 1.44}, "agreement": "The slab's 3 methods with dispersion agree on the sign, and span 0.13 eV, or 8% of r²SCAN+rVV10's value. RPBE, without dispersion, has the same sign as r²SCAN+rVV10.", "zero_point_term_to_add_eV": {"r²SCAN+rVV10": -0.15}}, {"quantity": "reaction energy before anything leaves", "definition": "The energy of the path's end less that of the surface before the step.", "eV": {"r²SCAN+rVV10": 1.33, "HSE06-D3(BJ)": 1.44, "rev-vdW-DF2": 1.31, "RPBE": 1.43}, "agreement": "The slab's 3 methods with dispersion agree on the sign, and span 0.13 eV, or 10% of r²SCAN+rVV10's value. RPBE, without dispersion, has the same sign as r²SCAN+rVV10.", "zero_point_term_to_add_eV": {"r²SCAN+rVV10": -0.1}}, {"quantity": "desorption energy of what leaves", "definition": "The energy of the products apart less that of the path's end. It includes the surface's relaxation afterwards, and no barrier to it was searched for.", "eV": {"r²SCAN+rVV10": 0.28, "HSE06-D3(BJ)": 0.26, "rev-vdW-DF2": 0.26, "RPBE": 0.01}, "agreement": "The slab's 3 methods with dispersion agree on the sign, and span 0.02 eV, or 7% of r²SCAN+rVV10's value.", "zero_point_term_to_add_eV": {"r²SCAN+rVV10": -0.05}}], "rate_constants": {"about": "log₁₀ of rates in s⁻¹ over one saddle at one site, by harmonic transition-state theory. Each takes its method's energies, and r²SCAN+rVV10's quantum vibrations of the atoms that the zero-point terms cover, with those under 50 cm⁻¹ raised to that. The spread is that of the methods with dispersion. It isn't the whole error, since tunnelling, other paths, anharmonic motion and the other atoms' entropy are left out. None is given where a barrier is too low for the theory, or from a molecule that the method binds by under 3kT. They haven't been checked against measurements, and aren't rates of growth or etching.", "tables": [{"of": "From the surface before the step over the saddle. The products lie above this saddle, so the whole step can be far slower.", "rates": [{"celsius": 100, "log10_per_second": {"r²SCAN+rVV10": -4.8, "HSE06-D3(BJ)": -6.2, "rev-vdW-DF2": -4.4, "RPBE": -5.9}, "spread_in_decades": 1.8}, {"celsius": 200, "log10_per_second": {"r²SCAN+rVV10": -0.9, "HSE06-D3(BJ)": -2.0, "rev-vdW-DF2": -0.6, "RPBE": -1.8}, "spread_in_decades": 1.4}, {"celsius": 300, "log10_per_second": {"r²SCAN+rVV10": 1.7, "HSE06-D3(BJ)": 0.7, "rev-vdW-DF2": 1.9, "RPBE": 0.9}, "spread_in_decades": 1.2}, {"celsius": 400, "log10_per_second": {"r²SCAN+rVV10": 3.5, "HSE06-D3(BJ)": 2.7, "rev-vdW-DF2": 3.7, "RPBE": 2.8}, "spread_in_decades": 1.0}]}, {"of": "Backwards from the path's end over the saddle. The molecule can desorb instead, so this doesn't rank gases by how readily they react.", "rates": [{"celsius": 100, "log10_per_second": {"r²SCAN+rVV10": 11.4, "HSE06-D3(BJ)": 11.4, "rev-vdW-DF2": 11.4, "RPBE": null}, "spread_in_decades": 0.0}, {"celsius": 200, "log10_per_second": {"r²SCAN+rVV10": 11.6, "HSE06-D3(BJ)": 11.6, "rev-vdW-DF2": 11.7, "RPBE": null}, "spread_in_decades": 0.1}, {"celsius": 300, "log10_per_second": {"r²SCAN+rVV10": 11.8, "HSE06-D3(BJ)": 11.8, "rev-vdW-DF2": 11.9, "RPBE": null}, "spread_in_decades": 0.1}, {"celsius": 400, "log10_per_second": {"r²SCAN+rVV10": 11.9, "HSE06-D3(BJ)": 11.9, "rev-vdW-DF2": 12.0, "RPBE": null}, "spread_in_decades": 0.1}]}]}, "notes": ["A separate search over sites and conformers found no product of this equation alone that lies more than 0.05 eV below this path's.", "HSE06-D3(BJ)'s exact exchange is on VASP's coarser grid (PRECFOCK = Fast). "], "states": {"about": "All of these are r²SCAN+rVV10's, unless a key names another method. An atom's number is its place in the cell, and a bonded neighbour is any atom within about 1.3 times the sum of the covalent radii, which at a saddle can be a mere contact. Energies count from the surface before the step, with any arriving gas far away. An imaginary wavenumber is from DFT's curvature along a direction that the optimiser's model gave, so its size is roughly a lower limit. Stiff vibrations are the harmonic ones above 1300 cm⁻¹, of the atoms around the reacting bonds alone. A slab's gap and edges are those of the whole thin slab at its k-points, surface states and underside included, so they aren't the material's own. Where a molecule has no bound empty level, its LUMO is a state of its box. The dipole is the whole cell's, and is positive where its positive end is on top. Bader's charges are from VASP's smooth valence density, in basins that critic2 found, and in tests lay up to 0.23 e from those of our DFT code (about 6% of Si's, and 10% of H's). ", "in_order": [{"state": "the surface before the step", "is": "a minimum", "energy_eV": 0.0, "lengths_Å": {"H99–Cl102": 4.74, "In101–O98": 3.61, "O98–H99": 0.97, "In101–Cl102": 2.3}, "stiff_vibrations_per_cm": [3120, 3600], "bonded_neighbours_Å": {"O98": "H99 0.97, Si74 1.63", "H99": "O98 0.97", "In101": "O100 2.00, O96 2.23, Cl102 2.30, Cl103 2.37", "Cl102": "In101 2.30"}, "bader_charges_e": {"O98": -1.45, "H99": 0.66, "In101": 1.77, "Cl102": -0.55}, "gap_eV": {"r²SCAN+rVV10": 5.16, "HSE06-D3(BJ)": 6.11}, "band_edges_from_the_vacuum_eV": {"r²SCAN+rVV10": {"highest_filled": -8.3, "lowest_empty": -3.14}, "HSE06-D3(BJ)": {"highest_filled": -8.98, "lowest_empty": -2.87}}, "dipole_e_Å": -0.77}, {"state": "the path's start", "is": "a minimum", "energy_eV": 0.0, "lengths_Å": {"H99–Cl102": 4.73, "In101–O98": 3.61, "O98–H99": 0.97, "In101–Cl102": 2.3}}, {"state": "the saddle", "is": "a saddle", "energy_eV": 1.43, "lengths_Å": {"H99–Cl102": 1.29, "In101–O98": 2.08, "O98–H99": 2.75, "In101–Cl102": 2.86}, "angles_deg": {"O98–H99–Cl102": 104, "In101–Cl102–H99": 83, "H99–O98–In101": 75, "Cl102–In101–O98": 83}, "stiff_vibrations_per_cm": [2894, 3634], "bonded_neighbours_Å": {"O98": "Si74 1.60, In101 2.08", "H99": "Cl102 1.29", "In101": "O100 2.02, O98 2.08, O96 2.21, Cl103 2.36, Cl102 2.86", "Cl102": "H99 1.29, In101 2.86"}, "bader_charges_e": {"O98": -1.48, "H99": 0.36, "In101": 1.88, "Cl102": -0.3}, "gap_eV": {"r²SCAN+rVV10": 4.96, "HSE06-D3(BJ)": 6.05}, "dipole_e_Å": -0.25}, {"state": "the path's end", "is": "a minimum", "energy_eV": 1.33, "lengths_Å": {"H99–Cl102": 1.29, "In101–O98": 2.06, "O98–H99": 4.32, "In101–Cl102": 2.78}, "stiff_vibrations_per_cm": [2846, 3615], "bonded_neighbours_Å": {"O98": "Si74 1.59, In101 2.06", "H99": "Cl102 1.29", "In101": "O100 2.02, O98 2.06, O96 2.22, Cl103 2.38, Cl102 2.78", "Cl102": "H99 1.29, In101 2.78"}, "bader_charges_e": {"O98": -1.47, "H99": 0.34, "In101": 1.89, "Cl102": -0.28}, "gap_eV": {"r²SCAN+rVV10": 4.98, "HSE06-D3(BJ)": 6.15}, "dipole_e_Å": -0.16}, {"state": "the surface after the step", "is": "a minimum", "lengths_Å": {"In101–O98": 2.07}, "stiff_vibrations_per_cm": [3628], "bonded_neighbours_Å": {"O98": "Si74 1.58, In101 2.07", "In101": "O100 2.02, O98 2.07, O96 2.30, Cl103 2.32"}, "bader_charges_e": {"O98": -1.47, "In101": 1.9}, "gap_eV": {"r²SCAN+rVV10": 4.78, "HSE06-D3(BJ)": 5.78}, "band_edges_from_the_vacuum_eV": {"r²SCAN+rVV10": {"highest_filled": -8.18, "lowest_empty": -3.41}, "HSE06-D3(BJ)": {"highest_filled": -8.89, "lowest_empty": -3.11}}, "dipole_e_Å": -0.78}, {"state": "the leaving gas", "is": "a molecule of HCl", "lengths_Å": {"H99–Cl102": 1.28}, "stiff_vibrations_per_cm": [2972], "bonded_neighbours_Å": {"H99": "Cl102 1.28", "Cl102": "H99 1.28"}, "bader_charges_e": {"H99": 0.29, "Cl102": -0.29}, "homo_lumo_gap_eV": {"r²SCAN+rVV10": 7.8, "HSE06-D3(BJ)": 8.31}}]}, "structures": {"about": "Positions in Å of the reacting groups and the atoms that hold them, with the vacuum along +z. The slab is periodic in its plane, so two bonded atoms may be printed a cell apart. The minima and saddles are r²SCAN+rVV10's.", "the path's start": "Si74 7.39 1.84 14.80; O96 8.33 5.18 15.70; O98 7.28 2.87 16.06; H99 7.77 2.62 16.86; O100 11.33 5.32 15.87; In101 9.92 5.02 17.26; Cl102 9.39 6.59 18.86; Cl103 9.78 2.76 17.94", "the saddle": "Si74 7.60 1.84 14.87; O96 8.09 5.38 15.68; O98 7.95 2.84 16.07; H99 7.63 3.49 18.73; O100 11.05 5.21 15.80; In101 9.60 4.01 16.52; Cl102 8.01 4.72 18.79; Cl103 10.79 2.65 18.04", "the path's end": "Si74 7.59 1.84 14.87; O96 8.04 5.39 15.70; O98 7.96 2.85 16.05; H99 9.84 4.89 19.36; O100 11.07 5.17 15.75; In101 9.59 4.03 16.51; Cl102 8.99 5.61 18.72; Cl103 10.73 2.68 18.11"}, "notes_on_the_results": {"doubts": ["At the saddle none of the step's own bonds is clearly forming or breaking: each is either well beyond a bond's length or little changed by the unstable mode, in which H99 moves most. So it's either a very loose saddle or that of another motion on the way, such as a group's turning. Values that rest on it are this path's, and a better path may lie lower.", "The step draws O100 and O98, which are to hold In101, from 4.7 to 3.9 Å apart. Its energies include any strain of that, and may be far lower at a closer pair."]}, "run_times": ["search for the lowest product with the learned potential PET-MAD and D3(BJ), 2 runs (103 to 105 atoms): 377 to 873 s each on 16 vCPUs (AMD EPYC, Intel Xeon).", "first guesses at the step's saddles with the learned potential PET-MAD and D3(BJ), 2 runs (103 to 105 atoms): 350 to 502 s each on 16 vCPUs (AMD EPYC).", "relaxations with a learned potential, and not DFT, 2 runs (101 to 103 atoms): 18 to 40 s each on one shared H100.", "checks of the proposed structures with the learned potential PET-MAD and D3(BJ), 3 runs (103 to 105 atoms): 40 to 137 s each on 8 vCPUs (AMD EPYC).", "r²SCAN+rVV10 relaxation in VASP, with the learned potential PET-MAD choosing the steps, 11 runs (101 to 103 atoms): 217 to 906 s each on 32 vCPUs (AMD EPYC, Intel Xeon).", "r²SCAN+rVV10 single point in VASP, after a rough start in RPBE, 14 runs (101 to 103 atoms): 176 to 626 s each on 32 vCPUs (AMD EPYC, Intel Xeon).", "r²SCAN+rVV10 relaxation of a molecule in VASP, with the learned potential PET-MAD choosing the steps, 2 runs (2 to 4 atoms): 67 to 84 s each on 8 vCPUs (AMD EPYC).", "r²SCAN+rVV10 single point of a molecule in VASP, after a rough start in RPBE, 2 runs (2 to 4 atoms): 98 to 121 s each on 8 vCPUs (AMD EPYC).", "search for the step's paths with the learned potential PET-MAD and D3(BJ) (103 atoms): 3,638 s on 16 vCPUs (AMD EPYC).", "searches for saddles and their ends with a learned potential, and not DFT, 3 runs (103 atoms): 34 to 132 s each on one shared H100.", "turning groups about their bonds, with no energies: 4 s on 4 vCPUs (AMD EPYC).", "r²SCAN+rVV10 search for saddles and their ends in VASP, with the learned potential PET-MAD choosing the steps (103 atoms): 27,312 s on 32 vCPUs (AMD EPYC).", "rev-vdW-DF2 single point of a molecule in VASP, after a rough start in RPBE (2 atoms): 34 s on 8 vCPUs (AMD EPYC).", "RPBE single point of a molecule in VASP, after a rough start in RPBE (2 atoms): 17 s on 8 vCPUs (AMD EPYC).", "HSE06-D3(BJ) single point of a molecule in VASP, after a rough start in RPBE (2 atoms): 25 s on 8 vCPUs (AMD EPYC).", "rev-vdW-DF2 single point in VASP, after a rough start in RPBE, 4 runs (101 to 103 atoms): 121 to 246 s each on 16 vCPUs (AMD EPYC).", "RPBE single point in VASP, after a rough start in RPBE, 4 runs (101 to 103 atoms): 107 to 196 s each on 16 vCPUs (AMD EPYC).", "HSE06-D3(BJ) single point in VASP, after a rough start in RPBE, 4 runs (101 to 103 atoms): 271 to 403 s each on 32 vCPUs (AMD EPYC, Intel Xeon).", "r²SCAN+rVV10 force constants by finite differences in VASP, 4 runs (101 to 103 atoms): 2,298 to 3,730 s each on 32 vCPUs (AMD EPYC).", "r²SCAN+rVV10 force constants by finite differences in VASP (2 atoms): 250 s on 8 vCPUs (AMD EPYC)."]}